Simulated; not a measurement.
{"formula": "Ti4MoCo3", "space_group": "P4/mmm", "property": "plasma frequency and Fermi velocity", "method": {"name": "r²SCAN", "program": "The DFT code and BoltzTraP2 26.3.1", "known_error": "In our tests on 28 metals, its plasma frequencies missed the measured ones by 13% in the median and were mostly too high, most of all in the magnets Fe and FeSn, at 1.7 and 2.6 times the measured."}, "notes": ["BoltzTraP2 interpolated the bands from 15960 irreducible k-points. The sums over the Fermi surface are at 300 K, without spin–orbit coupling. The plasma frequency is Drude's, unscreened. All electrons are taken to have one mean free path λ, which isn't calculated. Correlations that make electrons heavier are left out.", "These are the figures of the magnetic order that is given, and can change much with that order.", "The remaining notes are on the crystal's structure and ground state.", "r²SCAN puts the magnetic metals Cr, Fe and Co too low in energy beside many of their compounds, so one that has been made can seem unstable, most of all where that element is among its competing phases.", "r²SCAN can give a metal moments that are too large, or that the real one lacks, and can choose the wrong order."], "caution": "The crystal's structure or ground state is in some doubt; see the notes after the results.", "values": {"plasma_frequency_eV": 4.12, "rms_fermi_velocity_1e5_m_per_s": 3.73, "resistivity_times_mean_free_path_1e-16_ohm_m2": 11.6, "lowest_plasma_frequency_eV": 3.37, "highest_plasma_frequency_eV": 4.45, "resistivity_times_mean_free_path_along_best_axis_1e-16_ohm_m2": 9.91, "resistivity_times_mean_free_path_along_worst_axis_1e-16_ohm_m2": 17.5, "spin_polarisation_of_current_percent": 23}, "structure": {"cell": {"a": 3.033, "c": 12.147}, "sites": [["Ti", "2g", 0, 0, 0.1316], ["Ti", "2g", 0, 0, 0.3777], ["Mo", "1c", 0.5, 0.5, 0], ["Co", "1d", 0.5, 0.5, 0.5], ["Co", "2h", 0.5, 0.5, 0.2586]], "relaxed_in": "r²SCAN", "starting_structure": "a calculated one from the Alexandria database"}, "ground_state": {"method": "r²SCAN", "program": "dft", "energy_above_hull_meV_per_atom": 30, "magnetic_order": "ferromagnetic", "kind_of_order_is_decided_in_this_method": false}, "notes_on_the_results": {"notes": ["The plasma frequency is 4.45 eV in the ab plane and 3.37 along c, with a root mean square of 4.12.", "The resistivity times λ is 9.91 × 10⁻¹⁶ Ω m² in the ab plane and 17.5 along c, with a harmonic mean of 11.6.", "The mean plasma frequency is 3.23 eV for the majority spin and 2.56 eV for the minority spin, which add in squares. In these sums the two spins have 0.41 and 0.24 states per eV and atom, with root-mean-square velocities of 3.69 and 3.78 × 10⁵ m/s. With one relaxation time, the current's spin polarisation is 23%, in favour of the majority spin.", "The remaining notes are on the crystal's structure and ground state.", "The magnetic order is undecided, since the lowest states are too close to rank with confidence."]}, "run_times": {"this_property": ["r²SCAN single point with band energies, 52 runs (8 atoms, 784 k-points, spin-polarised): from 14 s (bands at 84 k-points) to 39 s (bands at 641 k-points) on 16 vCPUs (AMD EPYC), summing to 25 min.", "BoltzTraP2, band interpolation and Boltzmann transport, 5 runs (8 atoms): from 8 s (15 bands, 84 irreducible k-points) to 1.7 min (16 bands, 2,904 irreducible k-points) on 4 vCPUs (AMD EPYC), summing to 2.5 min.", "BoltzTraP2, band interpolation and Boltzmann transport, 2 runs (8 atoms, 16 bands): 4.9 min (7,688 irreducible k-points) and 24 min (15,960 irreducible k-points) on 32 vCPUs (Intel Xeon).", "Together these used 22 vCPU-hours."]}}